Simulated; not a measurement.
{"formula": "CaYPt2", "space_group": "P4/mmm", "property": "plasma frequency and Fermi velocity", "method": {"name": "r²SCAN", "program": "The DFT code and BoltzTraP2 26.3.1", "known_error": "In our tests on 28 metals, its plasma frequencies missed the measured ones by 13% in the median and were mostly too high, most of all in the magnets Fe and FeSn, at 1.7 and 2.6 times the measured."}, "notes": ["BoltzTraP2 interpolated the bands from 228 irreducible k-points. The sums over the Fermi surface are at 300 K, without spin–orbit coupling. The plasma frequency is Drude's, unscreened. All electrons are taken to have one mean free path λ, which isn't calculated. Correlations that make electrons heavier are left out."], "caution": "The crystal's structure or ground state is in some doubt; see the notes after the results.", "values": {"plasma_frequency_eV": 6.15, "rms_fermi_velocity_1e5_m_per_s": 8.77, "resistivity_times_mean_free_path_1e-16_ohm_m2": 11.8, "lowest_plasma_frequency_eV": 6.12, "highest_plasma_frequency_eV": 6.21, "resistivity_times_mean_free_path_along_best_axis_1e-16_ohm_m2": 11.4, "resistivity_times_mean_free_path_along_worst_axis_1e-16_ohm_m2": 12.1}, "structure": {"cell": {"a": 3.475, "c": 7.005}, "sites": [["Ca", "1a", 0, 0, 0], ["Y", "1b", 0, 0, 0.5], ["Pt", "2h", 0.5, 0.5, 0.2675]], "relaxed_in": "r²SCAN", "starting_structure": "a calculated one from the Alexandria database"}, "ground_state": {"method": "r²SCAN", "program": "dft", "energy_above_hull_meV_per_atom": 27, "magnetic_order": "none"}, "notes_on_the_results": {"notes": ["The plasma frequency is 6.12 eV in the ab plane and 6.21 along c, with a root mean square of 6.15. On their own k-mesh, these sums have 0.40 states per eV and atom at the Fermi level.", "The resistivity times λ is 12.1 × 10⁻¹⁶ Ω m² in the ab plane and 11.4 along c, with a harmonic mean of 11.8.", "The remaining notes are on the crystal's structure and ground state.", "The crystal lies 27 meV per atom above another structure of this formula, one built by analogy with a form of LuYPt₂, in space group Pmn2_1."]}, "run_times": {"this_property": ["r²SCAN single point with band energies, 3 runs (4 atoms, 512 k-points): from 13 s (bands at 105 k-points) to 17 s (bands at 320 k-points) on 4 vCPUs (AMD EPYC), summing to 47 s.", "BoltzTraP2, band interpolation and Boltzmann transport, 2 runs (4 atoms, 4 bands): 9 s (105 irreducible k-points) and 9 s (228 irreducible k-points) on 4 vCPUs (AMD EPYC).", "Together these used 4.3 vCPU-minutes."]}}